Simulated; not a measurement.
{"formula": "Sr2Ru3O10", "space_group": "P-1", "property": "altermagnetism and spin splitting", "method": {"name": "r²SCAN", "program": "dft", "known_error": "Its classing of a given order agreed with a second analysis for all 137 antiferromagnets in our tests, so it is as sure as the calculated order and structure."}, "notes": ["These values belong to the calculated collinear order, which may well not be the real one, and another order would have others.", "The remaining notes are on the crystal's structure and ground state.", "r²SCAN can choose the wrong magnetic order, or give one to a crystal that really has none."], "caution": "The crystal's structure or ground state is in some doubt; see the notes after the results.", "values": {"is_altermagnet": false, "largest_spin_moment_within_a_sphere_μB": 1.17}, "structure": {"cell": {"a": 5.69, "b": 7.698, "c": 9.467, "alpha": 69.17, "beta": 73.08, "gamma": 89.65}, "sites": [["Sr", "2i", 0.1117, 0.7286, 0.2799], ["Sr", "2i", 0.2124, 0.3031, 0.0789], ["Ru", "2i", 0.2641, 0.0022, 0.4993], ["Ru", "2i", 0.3165, 0.9743, 0.8676], ["Ru", "2i", 0.4098, 0.5181, 0.6687], ["O", "1a", 0, 0, 0], ["O", "1d", 0.5, 0, 0], ["O", "2i", 0.0139, 0.1659, 0.4668], ["O", "2i", 0.1217, 0.5369, 0.7961], ["O", "2i", 0.1485, 0.9702, 0.721], ["O", "2i", 0.2798, 0.721, 0.9685], ["O", "2i", 0.2841, 0.5067, 0.5036], ["O", "2i", 0.36, 0.0271, 0.2772], ["O", "2i", 0.3601, 0.2571, 0.7726], ["O", "2i", 0.3705, 0.4599, 0.2363], ["O", "2i", 0.4774, 0.8, 0.5481]], "relaxed_in": "r²SCAN", "starting_structure": "a calculated one from the Alexandria database"}, "ground_state": {"method": "r²SCAN", "program": "dft", "energy_above_hull_meV_per_atom": 47, "magnetic_order": "antiferromagnetic"}, "notes_on_the_results": {"notes": ["In the calculated order, spins are opposed in all of the Ru1–Ru1 pairs at 2.69 Å and in all at 3.00 Å. An element's sites are numbered as they come in the structure. The real crystal's pattern can be another.", "It isn't an altermagnet, since an inversion takes one spin's atoms to the other's, which makes the two spins' bands the same at every k-point. None of the orders that were searched is one.", "The remaining notes are on the crystal's structure and ground state.", "The crystal's relaxation began in space group C2/m with 30 atoms in the primitive cell, and didn't keep that symmetry.", "Without a U, the gap in r²SCAN of a compound with moments on an open d shell can be several times too narrow.", "The ground state leaves out spin–orbit coupling, which is strong on Ru, and can change or remove the moments, and with them the order and any gap."]}}